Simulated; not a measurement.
{"formula": "LiFeGe2O6", "space_group": "C2/c", "property": "altermagnetism and spin splitting", "method": {"name": "r²SCAN+U (U = 2.5 eV on Fe)", "program": "dft", "known_error": "Its classing of a given order agreed with a second analysis for all 137 antiferromagnets in our tests, so it is as sure as the calculated order and structure."}, "notes": ["The remaining notes are on the crystal's structure and ground state.", "In our tests on oxides, the gap in r²SCAN with a U missed measured ones by 0.5 eV on average, and was about as often too wide as too narrow.", "r²SCAN+U can choose the wrong magnetic order, or give one to a crystal that really has none."], "caution": "The crystal's structure or ground state is in some doubt; see the notes after the results.", "values": {"is_altermagnet": false, "largest_spin_moment_within_a_sphere_μB": 3.98}, "measured": ["Measured on LiFeGe2O6 (P21/c): ordered moment 4.48 μB (for Fe, at 1.5 K, by neutron diffraction)."], "structure": {"cell": {"a": 9.68, "b": 8.848, "c": 5.223, "beta": 102.96}, "sites": [["Li", "4e", 0, 0.2361, 0.25], ["Fe", "4e", 0, 0.6019, 0.25], ["Ge", "8f", 0.2009, 0.0921, 0.7812], ["O", "8f", 0.1124, 0.4183, 0.1263], ["O", "8f", 0.1226, 0.2534, 0.63], ["O", "8f", 0.1402, 0.0639, 0.0735]], "relaxed_in": "r²SCAN+U (U = 2.5 eV on Fe)", "starting_structure": "a calculated one from the Materials Project"}, "ground_state": {"method": "r²SCAN+U", "program": "dft", "energy_above_hull_meV_per_atom": 13, "magnetic_order": "antiferromagnetic"}, "notes_on_the_results": {"notes": ["In the calculated order, spins are opposed in all of the Fe–Fe pairs at 3.17 Å. The real crystal's pattern can be another.", "It isn't an altermagnet, since an inversion takes one spin's atoms to the other's, which makes the two spins' bands the same at every k-point. None of the orders that were searched is one.", "The remaining notes are on the crystal's structure and ground state.", "Another structure of this formula, a measured one (COD 9013617) in space group P2_1/c, lies 5 meV per atom below the crystal."]}}